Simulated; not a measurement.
{"formula": "LiScS2", "space_group": "R-3m", "property": "Bader charges", "method": {"name": "r²SCAN, with Bader's analysis of the density", "program": "our DFT code", "known_error": "In our tests on over 100 crystals, our DFT code's and VASP's mean charges of an element differed by 0.01 e in the median, and by about 0.3 e at most, in perchlorates, where our DFT code's match a calculation with all the electrons."}, "notes": ["A Bader charge is not an oxidation state: in a salt it's usually smaller, and in an alloy it also counts how the atoms share the space.", "Our own script averages the atoms' charges, and gives any maximum of the density on a bond between two like atoms of a non-metal or metalloid to those atoms.", "The remaining notes are on the crystal's structure and ground state.", "The gap in r²SCAN is typically 20 to 30% too narrow, by our tests."], "values": {"mean_charges_e": {"Li": 0.91, "Sc": 1.88, "S": -1.39}, "mean_basin_volumes_Å3": {"Li": 3.7, "Sc": 9.9, "S": 29.0}}, "structure": {"cell": {"a": 3.691, "c": 18.228}, "sites": [["Li", "3a", 0, 0, 0], ["Sc", "3b", 0, 0, 0.5], ["S", "6c", 0, 0, 0.2466]], "relaxed_in": "r²SCAN", "starting_structure": "a calculated one from the Materials Project"}, "ground_state": {"method": "r²SCAN", "program": "our DFT code", "energy_above_hull_meV_per_atom": 0, "magnetic_order": "none"}, "run_times": {"this_property": ["Our DFT code, r²SCAN single point with Bader charges (4 atoms, 500 k-points): 4 s on 4 vCPUs (AMD EPYC)."]}}